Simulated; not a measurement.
{"material": "amorphous SiO₂/largely crystalline HfO₂ with an oxide layer of Be", "family": "dipole layers between amorphous silica and largely crystalline hafnia", "design": {"dopant": "Be", "codopant": null, "share": 50}, "added_cations_1e14_per_cm2": {"Be": 7.26}, "method": "Learned potentials made this structure. NEP89 quenched the two films, and PET-MAD relaxed them, and then, with every mass set to 25 u, melted the middle of the stack at 5000 K, held it at 3200 K for 4.5 ps, cooled it to 1400 K in 9 ps and then to 100 K, and relaxed it. r²SCAN at 500 eV (PAW, Γ point, dipole correction) then relaxed it for up to 12 steps, towards 0.12 eV/Å. Atoms tagged 0 stayed where the potentials put them, and those tagged 2 moved as one body. The undoped stacks' and crystalline oxides' values were calculated beforehand in the DFT code, with the same PAW files. A threshold shift is the vacuum step of a blank, which is the same stack with a layer of HfO₂, less this stack's.", "check_against_measurements": "This method missed its check: for six elements, differences between mean shifts were 0.32 V off, where 0.25 was allowed and predicting no change gives 0.44. That supports a large change's direction, and not its size. The other quantities are unchecked. No measured shift was compared for Be.", "limits": "There is no silicon channel, gate metal or fixed charge, and the layer was put at the interface by hand. The potentials have no explicit long-range electrostatics. PET-MAD's energies favour large dipoles more than r²SCAN's do, so it probably exaggerates differences between layers. The slab's free faces can set its gap. The melt's height is fixed by an assumed volume for each oxide, which the added thickness mostly repeats.", "note": "This is one small glass. Its step scatters from glass to glass by 0.6 to 1.2 V, depending on the layer, so only the mean of many is a prediction. A state's shares are as the DFT code divides it among the atoms, and another division would give other shares.", "zero_of_the_shifts": "The blank only adds HfO₂ to HfO₂, which should shift nothing, yet its vacuum step lies 0.26 ± 0.05 V from that of the stack with no layer, for an unknown cause. So the zero of these shifts is unsure by about that much, and those from the blank were mostly more negative than the measured ones.", "threshold_shift_of_all_cells_V": {"mean": 0.151, "standard_error": 0.078, "cells": 127, "mean_from_the_stack_with_no_layer": 0.411}, "r2SCAN": {"vacuum_step_hafnia_less_silica_eV": -2.377, "slab_gap_eV": 3.686, "highest_filled_state_shares": {"O": 0.95, "Si": 0.02, "Hf": 0.0, "Be": 0.03}, "lowest_empty_state_shares": {"O": 0.41, "Si": 0.0, "Hf": 0.59, "Be": 0.0}, "threshold_shift_V": 0.687, "largest_force_left_eV_per_angstrom": 0.068, "dopants": {"Be": {"effective_coordination_number": 3.0, "oxygen_bond_angstrom": 1.562, "share_of_its_oxygens_on_Si": 0.82, "share_of_its_oxygens_on_Hf": 0.41}}, "Si_O_Si_bridges": 38, "oxygens_on_one_Si": 21, "O_O_bonds": 0}, "structure_from_the_learned_potentials": {"cell_angstrom": [10.5, 10.5, 28.0], "elements": "O O O O O O O O O Si O O Si Si O Si Si Si O O O O O O O Si O O O O O Si O O O O O O O O O O Si Si Si O Si O O O Si O O O Si Si O O Si Si Si O Si O Si Si O O Si O Si Si O Hf O O O O O O O Hf Hf O O O Hf Hf O Hf O O O Hf Hf O Hf O O O Hf O O O O O O Hf O O O O Hf O O Hf O Hf Hf O O O O Hf O Hf O O O O O Hf O Hf Hf O Hf Hf O Hf O Hf O O O O Be Be Be Be O O Be Be O O O Be Be O", "tags": "1001000100101011101011011101100011011110001100100000001011101111101100002221211212211121211222111111121212112122211111221221121112222212212221221111111111111111", "positions_angstrom": [[0.333, 4.826, 14.766], [7.977, 2.748, 7.078], [0.426, 9.484, 7.661], [4.066, 7.167, 13.277], [2.584, 2.646, 5.951], [4.185, 0.449, 6.412], [9.515, 9.741, 5.474], [1.559, 5.763, 10.06], [2.039, 4.202, 7.977], [7.746, 1.691, 8.274], [2.227, 0.434, 14.016], [6.371, 1.012, 7.817], [3.375, 1.812, 9.22], [0.568, 9.525, 6.034], [6.09, 6.226, 11.91], [5.078, 4.328, 9.388], [1.138, 5.899, 11.705], [9.56, 9.828, 8.448], [4.07, 0.506, 9.947], [1.297, 8.131, 5.537], [8.465, 6.505, 10.189], [8.227, 1.089, 11.796], [8.597, 4.931, 5.837], [0.594, 8.983, 14.889], [7.519, 2.358, 9.686], [1.786, 4.38, 15.414], [0.085, 3.268, 6.449], [8.344, 8.747, 11.855], [4.814, 4.107, 11.097], [8.351, 9.051, 7.693], [9.152, 0.88, 8.278], [5.559, 10.349, 7.07], [4.354, 2.026, 14.023], [0.061, 4.747, 12.158], [2.138, 6.81, 7.713], [2.591, 2.804, 10.254], [9.576, 9.155, 9.906], [7.122, 3.593, 12.074], [2.668, 5.169, 12.142], [9.245, 4.48, 8.421], [2.243, 1.184, 8.103], [7.773, 6.522, 7.788], [9.28, 7.79, 10.78], [5.226, 7.604, 12.306], [9.147, 3.828, 6.913], [1.614, 5.299, 5.654], [5.949, 4.654, 12.292], [8.038, 7.598, 5.451], [1.598, 0.23, 5.701], [6.657, 4.666, 9.048], [1.607, 3.85, 6.459], [4.051, 5.562, 8.971], [10.165, 6.702, 6.817], [6.602, 9.758, 5.93], [9.736, 1.479, 12.264], [1.216, 6.734, 6.378], [9.542, 2.546, 13.535], [6.255, 8.466, 13.27], [5.155, 9.727, 9.903], [2.69, 1.112, 6.534], [7.835, 8.682, 13.454], [0.109, 7.267, 11.435], [0.713, 10.444, 14.229], [6.605, 10.198, 10.359], [2.8, 1.945, 13.889], [8.066, 5.465, 8.968], [4.552, 2.907, 8.747], [10.419, 0.115, 12.852], [8.619, 6.443, 6.415], [5.19, 9.317, 8.302], [2.451, 5.576, 8.725], [8.099, 9.102, 6.081], [5.588, 3.94, 20.731], [4.119, 7.441, 22.119], [2.823, 2.194, 22.494], [3.992, 5.69, 17.959], [5.265, 9.191, 22.544], [1.458, 6.766, 13.281], [9.098, 2.841, 16.573], [8.118, 3.942, 20.541], [9.496, 8.816, 18.271], [6.705, 5.691, 21.022], [1.454, 2.194, 21.019], [1.975, 0.501, 16.909], [8.855, 5.294, 18.015], [10.152, 0.699, 17.989], [1.456, 9.193, 21.016], [9.9, 6.785, 18.518], [0.016, 2.191, 22.545], [3.269, 0.386, 18.423], [10.443, 7.176, 16.633], [2.824, 9.196, 22.491], [2.822, 5.697, 22.492], [4.118, 0.441, 22.121], [0.037, 7.012, 14.628], [1.682, 2.285, 18.802], [3.105, 3.815, 18.381], [4.824, 0.436, 16.958], [5.581, 7.333, 16.439], [1.526, 4.103, 17.016], [8.341, 1.355, 15.15], [2.868, 7.443, 20.534], [4.274, 9.031, 18.515], [5.263, 5.69, 22.544], [4.795, 8.483, 10.958], [8.073, 5.694, 22.498], [4.279, 2.189, 18.73], [5.818, 2.25, 17.211], [0.338, 3.943, 20.732], [6.654, 4.327, 16.861], [0.339, 7.443, 20.731], [0.017, 9.192, 22.544], [9.369, 7.442, 22.124], [1.916, 2.764, 15.06], [3.02, 5.352, 15.039], [5.069, 5.396, 16.107], [4.254, 3.534, 16.659], [0.675, 9.316, 17.09], [4.117, 3.94, 22.122], [8.119, 0.442, 20.54], [1.686, 9.222, 18.919], [8.075, 2.194, 22.499], [8.12, 7.441, 20.54], [0.592, 2.113, 16.985], [1.346, 6.07, 18.901], [6.706, 2.193, 21.024], [6.892, 9.232, 18.853], [7.047, 1.911, 18.764], [8.705, 7.471, 14.086], [2.868, 0.443, 20.535], [5.59, 0.443, 20.732], [9.371, 0.441, 22.123], [0.34, 0.442, 20.728], [1.454, 5.694, 21.018], [2.968, 7.423, 18.374], [5.265, 2.191, 22.549], [6.706, 9.192, 21.021], [8.338, 0.18, 18.52], [5.592, 7.441, 20.731], [9.368, 3.942, 22.126], [8.074, 9.195, 22.497], [5.812, 9.169, 17.208], [2.866, 3.943, 20.537], [0.016, 5.693, 22.546], [2.337, 2.668, 12.531], [6.594, 2.271, 15.199], [8.24, 4.17, 17.174], [7.509, 2.429, 11.143], [7.804, 10.192, 11.186], [3.184, 3.816, 11.55], [5.501, 4.468, 13.898], [0.101, 1.996, 11.059], [5.52, 2.91, 14.276], [2.942, 6.156, 13.42], [2.298, 8.124, 16.741], [7.461, 0.206, 16.689], [8.063, 10.107, 14.176], [1.49, 2.426, 11.24], [10.266, 4.006, 13.408], [10.413, 0.792, 15.41]]}, "structure_after_r2SCAN": {"cell_angstrom": [10.5, 10.5, 28.0], "elements": "O O O O O O O O O Si O O Si Si O Si Si Si O O O O O O O Si O O O O O Si O O O O O O O O O O Si Si Si O Si O O O Si O O O Si Si O O Si Si Si O Si O Si Si O O Si O Si Si O Hf O O O O O O O Hf Hf O O O Hf Hf O Hf O O O Hf Hf O Hf O O O Hf O O O O O O Hf O O O O Hf O O Hf O Hf Hf O O O O Hf O Hf O O O O O Hf O Hf Hf O Hf Hf O Hf O Hf O O O O Be Be Be Be O O Be Be O O O Be Be O", "tags": "1001000100101011101011011101100011011110001100100000001011101111101100002221211212211121211222111111121212112122211111221221121112222212212221221111111111111111", "positions_angstrom": [[0.456, 4.552, 14.649], [7.977, 2.748, 7.078], [0.426, 9.484, 7.661], [4.114, 6.988, 13.2], [2.584, 2.646, 5.951], [4.185, 0.449, 6.412], [9.515, 9.741, 5.474], [1.573, 5.8, 10.06], [2.039, 4.202, 7.977], [7.746, 1.691, 8.274], [2.341, 0.148, 13.82], [6.371, 1.012, 7.817], [3.416, 1.791, 9.176], [0.568, 9.525, 6.034], [6.155, 6.126, 11.866], [5.084, 4.311, 9.352], [1.18, 5.798, 11.687], [9.56, 9.828, 8.448], [4.077, 0.492, 9.942], [1.297, 8.131, 5.537], [8.515, 6.459, 10.183], [8.288, 0.974, 11.749], [8.597, 4.931, 5.837], [0.626, 8.729, 14.703], [7.516, 2.343, 9.687], [1.91, 4.102, 15.278], [0.085, 3.268, 6.449], [8.325, 8.635, 11.795], [4.864, 4.016, 11.055], [8.351, 9.051, 7.693], [9.152, 0.88, 8.278], [5.559, 10.349, 7.07], [4.46, 1.794, 13.765], [0.06, 4.667, 12.102], [2.138, 6.81, 7.713], [2.623, 2.798, 10.184], [9.627, 9.1, 9.889], [7.195, 3.495, 12.062], [2.682, 4.97, 12.089], [9.245, 4.48, 8.421], [2.243, 1.184, 8.103], [7.773, 6.522, 7.788], [9.329, 7.739, 10.762], [5.258, 7.499, 12.254], [9.147, 3.828, 6.913], [1.614, 5.299, 5.654], [6.01, 4.549, 12.226], [8.038, 7.598, 5.451], [1.598, 0.23, 5.701], [6.657, 4.666, 9.048], [1.607, 3.85, 6.459], [4.051, 5.562, 8.971], [10.165, 6.702, 6.817], [6.602, 9.758, 5.93], [9.841, 1.301, 12.11], [1.216, 6.734, 6.378], [9.686, 2.358, 13.392], [6.266, 8.354, 13.248], [5.153, 9.695, 9.902], [2.69, 1.112, 6.534], [7.861, 8.481, 13.389], [0.098, 7.198, 11.532], [0.813, 10.185, 14.032], [6.593, 10.172, 10.367], [2.899, 1.668, 13.715], [8.066, 5.465, 8.968], [4.57, 2.896, 8.688], [10.513, -0.082, 12.662], [8.619, 6.443, 6.415], [5.19, 9.317, 8.302], [2.451, 5.576, 8.725], [8.099, 9.102, 6.081], [5.829, 3.571, 20.505], [4.359, 7.071, 21.892], [3.064, 1.824, 22.267], [4.183, 5.32, 17.792], [5.506, 8.821, 22.318], [1.569, 6.596, 13.226], [9.25, 2.555, 16.431], [8.359, 3.572, 20.315], [9.682, 8.5, 18.094], [6.946, 5.321, 20.796], [1.695, 1.824, 20.792], [2.138, 0.143, 16.677], [9.003, 4.989, 17.878], [10.334, 0.366, 17.776], [1.696, 8.823, 20.79], [10.067, 6.47, 18.342], [0.257, 1.821, 22.319], [3.447, 0.052, 18.18], [10.542, 6.866, 16.432], [3.064, 8.826, 22.265], [3.063, 5.327, 22.266], [4.359, 0.071, 21.895], [0.046, 6.748, 14.444], [1.927, 1.885, 18.581], [3.328, 3.448, 18.158], [4.974, 0.099, 16.731], [5.744, 6.99, 16.268], [1.69, 3.78, 16.877], [8.491, 1.173, 14.951], [3.109, 7.073, 20.308], [4.455, 8.677, 18.267], [5.504, 5.32, 22.318], [4.819, 8.419, 10.938], [8.314, 5.324, 22.271], [4.507, 1.83, 18.523], [6.03, 1.881, 17.021], [0.579, 3.573, 20.506], [6.835, 3.988, 16.731], [0.58, 7.073, 20.505], [0.258, 8.823, 22.318], [9.61, 7.072, 21.898], [2.064, 2.475, 14.93], [3.136, 5.076, 14.916], [5.262, 5.047, 15.934], [4.444, 3.173, 16.442], [0.852, 8.971, 16.899], [4.358, 3.57, 21.896], [8.359, 0.072, 20.313], [1.897, 8.866, 18.701], [8.315, 1.824, 22.272], [8.361, 7.071, 20.313], [0.767, 1.793, 16.789], [1.532, 5.751, 18.678], [6.946, 1.823, 20.798], [7.087, 8.891, 18.605], [7.247, 1.592, 18.606], [8.672, 7.223, 13.997], [3.109, 0.073, 20.309], [5.831, 0.073, 20.506], [9.612, 0.071, 21.896], [0.58, 0.072, 20.502], [1.694, 5.324, 20.792], [3.154, 7.061, 18.133], [5.506, 1.822, 22.322], [6.947, 8.822, 20.795], [8.52, -0.142, 18.296], [5.833, 7.072, 20.504], [9.609, 3.572, 21.899], [8.315, 8.825, 22.27], [5.977, 8.839, 16.98], [3.106, 3.573, 20.311], [0.256, 5.323, 22.32], [2.344, 2.44, 12.422], [6.726, 2.038, 14.957], [8.399, 3.849, 17.048], [7.564, 2.333, 11.135], [7.791, 10.089, 11.18], [3.224, 3.665, 11.484], [5.566, 4.285, 13.828], [0.153, 1.84, 10.88], [5.619, 2.671, 14.089], [3.028, 5.942, 13.366], [2.424, 7.738, 16.514], [7.569, 0.051, 16.521], [8.201, 9.879, 14.097], [1.526, 2.303, 11.112], [10.366, 3.813, 13.3], [10.56, 0.584, 15.192]]}, "run_times": ["melt and quench of 2 cells with the learned potential PET-MAD, 64 runs (160 atoms): 2,552 to 5,423 s each on 4 vCPUs (AMD EPYC, Intel Xeon).", "r²SCAN relaxation, 127 runs (160 atoms): 100 to 763 s each on 16 vCPUs (AMD EPYC, Intel Xeon).", "HSE06 single point, 4 runs (160 atoms): 381 to 795 s each on 16 vCPUs (AMD EPYC, Intel Xeon)."]}